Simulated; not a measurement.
{"step": "SiH4* + I* → SiH3* + HI*", "face": "NbSi₂(10-12)", "about": "Part of a network of reactions for the thermal atomic layer deposition of NbSi2 on itself. The slab was cut from the crystal at rev-vdW-DF2's lattice (a = 4.810, c = 6.607 Å), and is 7.6 Å thick, with its lowest 52% of atoms held and Si outermost. In rev-vdW-DF2 it had the lowest surface energy, by only 1 to 3%, of 24 endings of 6 low-index faces that aren't polar, each in its smallest cell, at chemical potentials midway between those of the film's equilibria with its two neighbouring solids. In rev-vdW-DF2's tests of this slab with Cl, CO and an adatom, a finer k-mesh than the energies' moved an energy of adsorption by up to 0.006 eV (0.5%), a wider cell (where the site was the same) by 0.01 eV (1.0%), and more held layers by 0.03 eV (2.5%), where the percentages are of those energies' mean size.", "method": "Plane-wave PAW DFT in our DFT code. rev-vdW-DF2 made the structures and vibrations, from starts that learned potentials proposed, and r²SCAN+rVV10, optB88-vdW and RPBE are single points on those structures. optB88-vdW is close kin to rev-vdW-DF2, so their agreement shows little, and RPBE has no dispersion, so it binds large fragments too weakly. A star marks what is adsorbed. Each fragment is alone in its cell on a clean face, where a film that grows is crowded and rough. Energies are electronic, with no zero-point energy unless they say so. The slab is Nb27Si60, with its lowest 45 atoms held, in a cell of 1.53 nm² by 25 Å, with a dipole correction. Its k-mesh is 2×2 shifted for structures and 3×3 shifted for energies, which are extrapolated from a Gaussian smearing of 0.2 eV. Each energy had a search for lower electronic states. rev-vdW-DF2's also tested for a magnet, and the other methods have spin only where it found one. Wavenumbers are with the slab held still, so by the reduced mass the stretch of a bond to one of its atoms is too low, by up to about half where that atom is much the lighter. Reactants and products are each at their lowest found, and apart, from runs that aren't among those timed here. For a metal complex that any cycle doses, a whole silane, H2, O2, O3 and N2O, that is only among the forms in which it lands from the gas. Atoms count as bonded within 1.22 times the sum of their covalent radii plus 0.1 Å, and hollows of different stacking aren't told apart.", "search": "The learned potential PET-MAD began 18 scans and 40 guesses with the bonds half made, and refined the lowest, which it also tried at 24 other places. Another learned potential climbed from 32 copies of the lowest tops. DFT tried 3 of the lowest paths, and a lower one may exist. Moves between sites and conformers are taken to be faster than the step. One calculator jumped between all these structures, which is the likely cause of any warning on its trajectory's energy.", "known_errors": ["Against 15 barriers of small molecules on Ru, Rh, Ir and NiAl, derived from measurements (three are those of functionals that match molecular beams, one of them RPBE), the mean absolute error was 0.41 eV (46% of the mean size) in rev-vdW-DF2, 0.50 (55%) in r²SCAN+rVV10, 0.35 (39%) in optB88-vdW and 0.16 (18%) in RPBE. On average rev-vdW-DF2 put the 7 from the gas 0.56 eV (77%) too low, the 5 splittings on the surface 0.29 eV (31%) too low and the 3 recombinations 0.28 eV (22%) too high. In rev-vdW-DF2, 29 differences between them of over 0.2 eV (0.87 on average) were 58% off, and 86% had the right sign. So rev-vdW-DF2 missed our pass mark (0.2 eV and 25%, with differences under 50% off and 85% right in sign). RPBE met it. Trends between faces are barely tested. No measured case had a halogen, a precursor or a large ligand, or was on Mo or a silicide.", "A random 162 steps were searched again on PET-MAD alone, about three times as hard and from another seed. In rev-vdW-DF2 its top was over 0.1 eV lower (about 14% of a typical barrier) in 24, and that much higher in 11. Only 10 of the lower ones were converged saddles that lead to the products, and those were at most 0.5 eV lower.", "As a test of the program alone, VASP made r²SCAN+rVV10 single points on the same structures for 1099 steps of smaller fragments without spin. Its barriers differed from our DFT code's by a mean 0.004 eV (0.6% of their mean size), and by at most 0.03."], "outcome": "The top is a saddle that was converged on DFT's forces, with a negative curvature along its mode. DFT relaxations from its two sides gave the structures before and after it. Those could stop at 0.05 eV/Å, so either may be a shelf and no true minimum.", "top_above_the_reactants_eV": {"r²SCAN+rVV10": 1.81, "optB88-vdW": 1.61, "RPBE": 1.56}, "reaction_energy_eV": {"rev-vdW-DF2": 1.25, "r²SCAN+rVV10": 1.34, "optB88-vdW": 1.15, "RPBE": 1.13, "range": "0.21 eV, 17% of their mean size (0.19 eV without RPBE)", "signs": "agree"}, "rates": {"about": "By transition-state theory, at kT/h over the highest in free energy of the top and the two sides, with no tunnelling, diffusion or count of equivalent paths. Where two fragments meet, a constant is per site, and is to be multiplied by both coverages. The adsorbate's atoms vibrate harmonically on a rigid slab, with imaginary modes and those under 50 cm⁻¹ raised to that, which understates the entropy of what is loosely bound.", "°C": [200, 300, 400], "forward": {"rev-vdW-DF2_zero_point_change_to_the_top_eV": -0.12, "rev-vdW-DF2_prefactor_over_the_top_at_300_°C_per_s": "2.5e+13", "log10_rate_constant_per_s": {"rev-vdW-DF2": [-2.8, 0.1, 2.2], "r²SCAN+rVV10": [-4.7, -1.5, 0.8], "optB88-vdW": [-2.5, 0.3, 2.4], "RPBE": [-2.0, 0.8, 2.7], "range": [2.7, 2.3, 1.9], "range_without_RPBE": [2.2, 1.8, 1.6]}}, "backward": {"rev-vdW-DF2_zero_point_change_to_the_top_eV": -0.09, "rev-vdW-DF2_prefactor_over_the_top_at_300_°C_per_s": "4.0e+12", "log10_rate_constant_per_s": {"rev-vdW-DF2": [9.5, 10.1, 10.5], "r²SCAN+rVV10": [8.5, 9.3, 9.8], "optB88-vdW": [8.7, 9.4, 9.9], "RPBE": [9.0, 9.7, 10.1], "range": [1.0, 0.8, 0.7], "range_without_RPBE": [1.0, 0.8, 0.7]}}}, "in_rev-vdW-DF2": {"apart": {"SiH4*": "Si to 2 Nb and 1 Si; H to 1 Nb (×2)", "I*": "I to 1 Nb and 1 Si", "HI*": "I to 1 Nb", "SiH3*": "Si to 1 Nb and 1 Si; H to 1 Nb"}, "along_the_path": {"before": {"eV_against_the_top_on_the_structures_mesh": -1.37, "parting_Si1–H4_Å": 1.67, "forming_H4–I6_Å": 3.98, "bonded": "Si to 2 Nb and 1 Si; H to 1 Nb (×2); I to 1 Nb and 1 Si"}, "top": {"eV_against_the_top_on_the_structures_mesh": 0.0, "parting_Si1–H4_Å": 2.53, "forming_H4–I6_Å": 1.9, "bonded": "Si to 2 Nb and 1 Si; H to 1 Nb"}, "after": {"eV_against_the_top_on_the_structures_mesh": -0.2, "parting_Si1–H4_Å": 3.52, "forming_H4–I6_Å": 1.68, "bonded": "Si to 2 Nb; H to 1 Nb"}}, "at_the_top": {"bonds_to_the_slab_Å": {"Si1–Nb(s)": [2.69, 2.81], "Si1–Si(s)": [2.83], "H3–Nb(s)": [1.98]}, "own_bonds_Å": {"Si1–H2": 1.51, "Si1–H3": 1.61, "Si1–H5": 1.5, "H4–I6": 1.9}, "bader_charge_e": -0.64, "bader_charges_e": {"Si1": 1.57, "H2": -0.64, "H3": -0.63, "H4": -0.12, "H5": -0.62, "I6": -0.2}, "work_function_eV": {"clean": 4.98, "with_it": 5.1}, "d_band_centre_of_the_bonded_atoms_when_clean_eV": 0.62, "largest_move_of_a_slab_atom_Å": 0.16, "wavenumbers_cm-1": "505i 22 27 102 126 172 247 419 430 499 605 644 716 900 1242 1513 2030 2095", "structure_Å": "Si1 0.00 0.00 1.29; H2 -1.33 -0.46 1.83; H3 -0.38 1.51 0.87; H4 0.26 -2.51 1.30; H5 0.82 0.36 2.49; I6 -0.17 -3.64 2.76; Nb(s) -0.16 1.49 -1.09; Nb(s) 1.20 -1.37 -0.69; Si(s) 2.30 0.99 -0.03"}}, "run_times": ["a search for a fragment's poses with the learned potential PET-MAD (92 atoms): 183 s on 16 vCPUs (AMD EPYC).", "a search for a step's saddles with the learned potential PET-MAD (93 atoms): 1,722 s on 16 vCPUs (AMD EPYC).", "rev-vdW-DF2 search for a saddle and its ends in our DFT code, with the learned potential PET-MAD choosing the steps, 2 runs (93 atoms): 530 to 3,084 s each on 16 vCPUs (Intel Xeon).", "rev-vdW-DF2 relaxation of a slab in our DFT code (87 atoms): 33 s on 16 vCPUs (AMD EPYC).", "rev-vdW-DF2 single point on a slab in our DFT code, with a search for lower electronic states, 3 runs (87 to 93 atoms): 16 to 326 s each on 16 vCPUs (AMD EPYC, Intel Xeon).", "r²SCAN+rVV10 single point on a slab in our DFT code, with a search for lower electronic states, 2 runs (87 to 93 atoms): 89 to 411 s each on 16 vCPUs (AMD EPYC, Intel Xeon).", "optB88-vdW single point on a slab in our DFT code, with a search for lower electronic states, 2 runs (87 to 93 atoms): 48 to 51 s each on 16 vCPUs (AMD EPYC).", "RPBE single point on a slab in our DFT code, with a search for lower electronic states, 2 runs (87 to 93 atoms): 24 to 68 s each on 16 vCPUs (AMD EPYC, Intel Xeon).", "searches for saddles and their ends with a learned potential, and not DFT (93 atoms): 29 s on one shared H100.", "rev-vdW-DF2 force constants of an adsorbate by finite differences in our DFT code (93 atoms): 742 s on 16 vCPUs (Intel Xeon)."]}